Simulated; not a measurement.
{"formula": "Sr3GdRhO6", "space_group": "R-3c", "property": "electronic permittivity and Born charges", "method": {"name": "HSE06 perturbation theory, with the ions held, on the structure from r²SCAN, in its magnetic order", "program": "dft", "known_error": "In our tests of HSE06 on 15 magnetic insulators, beside four in which it gave no value or didn't finish, the electronic permittivity was typically 6% from the measured one, and no crystal's mean error was much over 10%, except in two compounds of Eu, whose values were 20 and 51% too high."}, "notes": ["The indices and the reflectance, at normal incidence, hold well below the gap and above the vibrations, and the polarisability is by Clausius and Mossotti's relation. A single permittivity is a mean over directions, and the single index and the reflectance follow from the mean electronic permittivity. The principal indices are listed lowest first, and the birefringence is their spread.", "Tensors have x along a and y in the plane of a and b, and a Born tensor is that of the atom at its site's listed position, with a row for each direction of the field.", "The structure's stability wasn't tested in HSE06.", "The remaining notes are on the crystal's structure and ground state.", "The gap in r²SCAN is typically 20 to 30% too narrow, by our tests.", "r²SCAN can choose the wrong magnetic order, or give one to a crystal that really has none."], "caution": "The crystal's structure or ground state is in some doubt; see the notes after the results.", "values": {"electronic_permittivity": 4.17, "refractive_index": 2.04, "principal_refractive_indices": [1.981, 1.981, 2.159], "birefringence": 0.178, "reflectance_below_the_gap": 0.117, "electronic_polarisability_Å3_per_formula_unit": 19.4, "electronic_permittivity_tensor": [[3.93, 0, 0], [0, 3.93, 0], [0, 0, 4.66]], "born_charges_e": [{"site": "Sr", "mean": 2.62, "tensor": [[2.63, 0, 0], [0, 2.89, 0.38], [0, 0.27, 2.34]]}, {"site": "Gd", "mean": 3.65, "tensor": [[2.36, 0, 0], [0, 2.36, 0], [0, 0, 6.22]]}, {"site": "Rh", "mean": 1.6, "tensor": [[1.47, -0.02, 0], [0.02, 1.47, 0], [0, 0, 1.87]]}, {"site": "O", "mean": -2.19, "tensor": [[-1.7, 0.42, -0.15], [0.34, -2.34, 0.32], [-0.19, 0.34, -2.52]]}]}, "structure": {"cell": {"a": 9.793, "c": 11.413}, "sites": [["Sr", "18e", 0.3697, 0, 0.25], ["Gd", "6a", 0, 0, 0.25], ["Rh", "6b", 0, 0, 0], ["O", "36f", 0.0231, 0.1805, 0.3896]], "relaxed_in": "r²SCAN", "starting_structure": "a calculated one from the Materials Project"}, "ground_state": {"method": "r²SCAN", "program": "dft", "energy_above_hull_meV_per_atom": 0, "magnetic_order": "ferromagnetic", "kind_of_order_is_decided_in_this_method": false}, "notes_on_the_results": {"notes": ["The remaining notes are on the crystal's structure and ground state.", "The magnetic order is undecided, since the lowest states are too close to rank with confidence.", "The gap depends on the order: in r²SCAN and on the same k-points, another state, with opposed spins and no net moment, has a gap that is 0.05 eV wider."]}, "run_times": {"this_property": ["HSE06 single point (22 atoms, 3×3×3 k-mesh, spin-polarised): 50 s on 16 vCPUs (Intel Xeon).", "HSE06 DFPT permittivity and Born charges with their ground state (22 atoms, 3×3×3 k-mesh, further k-points of its own for the field's response, spin-polarised): 6.3 min on 32 vCPUs (Intel Xeon).", "Together these used 3.6 vCPU-hours."]}}